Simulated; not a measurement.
{"formula": "SrInTaO5", "space_group": "C2/c", "property": "surface energy and band edges", "of": {"face": "(1 0 -2)", "termination": "O, with O at 0.26 Å and SrInTaO at 0.50 Å beneath it as cut"}, "method": {"name": "r²SCAN on a slab, with HSE06 for the band edges that are marked so", "program": "dft", "known_error": "In our tests on ten faces, ionisation energies were on average 0.4 eV off in HSE06 and 0.8 in r²SCAN, and up to 1.1 and 1.7 too low (MgO), and seven faces' affinities 0.3 and 0.4 eV off on average, and up to 0.9 and 1.2; the surface energy is untested."}, "notes": ["The band edges are the crystal's own, and leave out the face's states in the gap.", "The cut breaks 3.2 In–O (2.03 Å), 3.2 Sr–O (2.64 Å) and 3.2 Ta–O (1.98 Å) bonds per nm², for the two new faces together.", "The slab is bare and stoichiometric. A learned potential (PET-OMat) chose its cut and starting positions, from which r²SCAN relaxed it, with its middle held. A reconstruction may have been missed.", "The values leave out spin–orbit coupling.", "The remaining notes are on the crystal's structure and ground state.", "In a wide-gap oxide of Ti, V, Nb, Ta, Mo or W, the gap in r²SCAN is typically 0 to 15% below the measured edge of absorption, by our tests."], "values": {"surface_energy_J_per_m2": 1.01, "ionisation_energy_eV": 5.88, "electron_affinity_eV": 2.58, "ionisation_energy_hse06_eV": 6.58, "electron_affinity_hse06_eV": 2.22, "gap_at_face_eV": 2.15, "filled_surface_states_above_valence_top_eV": 0.37, "empty_surface_states_below_conduction_bottom_eV": 0.78, "tensile_surface_stress_averaged_over_directions_N_per_m": 1.5, "outer_atoms_move_out_from_slab_middle_A": {"O": 0.18}}, "structure": {"cell": {"a": 7.091, "b": 9.601, "c": 7.678, "beta": 113.99}, "sites": [["Sr", "4e", 0, 0.3234, 0.25], ["In", "4e", 0, 0.6885, 0.25], ["Ta", "4a", 0, 0, 0], ["O", "4e", 0, 0.0516, 0.25], ["O", "8f", 0.0956, 0.196, 0.5801], ["O", "8f", 0.2068, 0.4515, 0.9198]], "relaxed_in": "r²SCAN", "starting_structure": "a guess, made by putting other elements into a known structure and scaling its cell", "slab": {"atoms": 144, "thickness_A": 17.1, "surface_cell": {"a": 9.6, "b": 13.1, "gamma": 90.0}}}, "ground_state": {"method": "r²SCAN", "program": "dft", "energy_above_hull_meV_per_atom": 105, "magnetic_order": "none"}, "run_times": {"this_property": ["The learned potential PET-OMat, first guess at the structure, which DFT may not use (16 atoms): 19 s on 4 vCPUs (AMD EPYC).", "The learned potential PET-OMat, screening and relaxations of candidate slabs, 3 runs (at most 128 atoms): from 1.7 min (1 face) to 14 min (14 faces) on 16 vCPUs, summing to 19 min.", "r²SCAN relaxation in a fixed cell, 6 runs (cell with vacuum): from 27 s (32 atoms, 9 k-points, 7 steps) to 2.9 min (96 atoms, 6 k-points, 10 steps) on 16 vCPUs (Intel Xeon), summing to 9.4 min.", "r²SCAN single point, 11 runs: from 11 s (32 atoms, 36 k-points) to 9.5 min (96 atoms, 48 k-points, cell with vacuum) on 16 vCPUs (Intel Xeon), summing to 20 min.", "r²SCAN single point, 3 runs: from 24 s (16 atoms, 60 k-points) to 44 s (16 atoms, 78 k-points) on 4 vCPUs (Intel Xeon), summing to 1.8 min.", "r²SCAN single point with band energies, 3 runs (cell with vacuum): from 54 s (48 atoms, 12 k-points, bands at 29 k-points) to 4.5 min (96 atoms, 9 k-points, bands at 14 k-points) on 16 vCPUs (Intel Xeon), summing to 8.4 min.", "r²SCAN single point with band energies, 2 runs (16 atoms, bands at 1 k-point): 11 s (24 k-points) and 12 s (30 k-points) on 4 vCPUs (Intel Xeon).", "HSE06 single point with band energies (16 atoms, 24 k-points, bands at 1 k-point): 22 s on 16 vCPUs (Intel Xeon).", "HSE06 single point, 2 runs (cell with vacuum): 66 s (32 atoms, 6 k-points) and 3.4 min (96 atoms, 2 k-points) on 16 vCPUs (Intel Xeon).", "Together these used 17 vCPU-hours.", "These runs were for 4 cuts of its faces together."]}}